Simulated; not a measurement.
{"formula": "Ba2CeCo2O6", "space_group": "C2/m", "property": "orbital make-up of the electronic states", "method": {"name": "r²SCAN+U (U = 1 eV on Ce and 2.3 eV on Co), with Löwdin's projections of the states", "program": "dft", "known_error": "We haven't tested it with a U on an f shell, and without a U another choice of orbitals often changes a share by 10 to 60% of itself, and typically moves a centre by 0.1 eV, or by 0.3 for an early metal's d and 0.7 for a metal's p."}, "notes": ["The DFT code projects the states on free atoms' orbitals, made orthogonal by Löwdin's method, and our own script averages over energy, so counts and shares are approximate.", "A shell's centre is the mean energy of the middle 80% of its filled states, over all its element's atoms, and its marks are the means around their 10% and 90% points. Its count includes its share of the bonds, so a formally empty shell has one too.", "What a shell has below the lowest energy that is counted, as in the 2s bands of N, O and F, is left out, so its count can be short.", "Energies are from the valence-band top, and states are counted down to −12 eV, or −17 for Ba 5p. A shell may have gaps between its marks, so its centre is a mean and needn't be a level. Weight in a distant band can pull a mark far out, and the centre too.", "The U lowers the filled states of the shell that it acts on and raises the empty ones, so these figures depend on its size.", "The shares of the highest filled and the lowest empty state are means over any states that are degenerate with them. Those within 0.3 eV can differ, since a flatter band nearby can outweigh that state.", "The rest of the states lies in shells that aren't named, such as most elements' outer s, or in no orbital, as between the atoms. Most metals' empty p shells aren't projected on, so their neighbours' counts and shares take in part of that weight.", "The empty d shell of Ba is projected on for the shares, and not for the counts.", "The d shells of Ba and Ce are wide enough to take in part of the neighbours' states, so their weight in the filled states can be too high.", "These states are calculated without spin–orbit coupling, which would split Ba 5p and Ce 4f.", "The remaining notes are on the crystal's structure and ground state.", "In our tests on oxides, the gap in r²SCAN with a U missed measured ones by 0.5 eV on average, and was about as often too wide as too narrow.", "r²SCAN+U can choose the wrong magnetic order, or give one to a crystal that really has none.", "With a U, an order of the d orbitals can distort a crystal far more than it really does."], "caution": "The crystal's structure or ground state is in some doubt; see the notes after the results.", "structure": {"cell": {"a": 10.608, "b": 5.967, "c": 6.636, "beta": 120.52}, "sites": [["Ba", "4i", 0.2155, 0, 0.6779], ["Ce", "2a", 0, 0, 0], ["Co", "4i", 0.439, 0, 0.254], ["O", "4i", 0.2391, 0, 0.1144], ["O", "8j", 0.0561, 0.2498, 0.2911]], "relaxed_in": "r²SCAN+U (U = 1 eV on Ce and 2.3 eV on Co)", "starting_structure": "a calculated one from the Alexandria database"}, "values": {"filled_shells": {"Ba 5p": {"electrons_per_atom": 5.9, "centre_eV": -11.6, "lower_mark_eV": -11.8, "upper_mark_eV": -11.0}, "Ce 5d": {"electrons_per_atom": 1.5, "centre_eV": -3.38, "lower_mark_eV": -5.7, "upper_mark_eV": -1.5}, "Ce 4f": {"electrons_per_atom": 0.9, "centre_eV": -1.78, "lower_mark_eV": -3.4, "upper_mark_eV": -0.5}, "Co 3d": {"electrons_per_atom": 7.2, "centre_eV": -3.24, "lower_mark_eV": -5.5, "upper_mark_eV": -0.5}, "O 2p": {"electrons_per_atom": 5.1, "centre_eV": -2.62, "lower_mark_eV": -4.5, "upper_mark_eV": -1.0}}, "shares_within_0.3_eV_of_the_valence_band_top_percent": {"Co 3d": 61, "O 2p": 27, "Ce 4f": 3, "Ba 5d": 3, "Ce 5d": 1, "the rest": 6}, "shares_within_0.3_eV_of_the_conduction_band_bottom_percent": {"Ce 4f": 95, "Co 3d": 2, "O 2p": 2, "Ba 5d": 1, "the rest": 1}, "shares_of_the_highest_filled_state_percent": {"Co 3d": 60, "O 2p": 27, "Ce 4f": 3, "Ba 5d": 3, "the rest": 6}, "shares_of_the_lowest_empty_state_percent": {"Ce 4f": 99, "Ba 5d": 1}}, "ground_state": {"method": "r²SCAN+U", "program": "dft", "energy_above_hull_meV_per_atom": 64, "magnetic_order": "antiferromagnetic"}, "notes_on_the_results": {"notes": ["The highest energy at which Ba 5p holds most of the states is −11.37 eV, and the next band begins 5.65 eV above that.", "The remaining notes are on the crystal's structure and ground state.", "The crystal's relaxation began in space group R-3m with 11 atoms in the primitive cell, and didn't keep that symmetry.", "The electrons with a U may settle in several states, and this is the lowest that a search found in this cell."]}, "run_times": {"this_property": ["r²SCAN+U single point with density of states, 2 runs (22 atoms, 48 k-points, 567-point k-mesh for the density of states, spin-polarised): 5.8 to 6.0 min each on 16 vCPUs (Intel Xeon).", "Of these, the runs added for the analysis of the shells (methods run: r²SCAN+U) used 96 vCPU-minutes.", "Of these, the runs added for the analysis of the band edges (methods run: r²SCAN+U) used 94 vCPU-minutes.", "A calculation may also rest on runs that weren't added for it."]}}